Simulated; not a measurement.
{"formula": "Cd4Se3S", "space_group": "Pmn2_1", "property": "point defect", "of": {"defect": "interstitial H"}, "method": {"name": "HSE06 supercell at one k-point, with the atoms held where r²SCAN+rVV10 left them after a search in PBEsol, and corrected for its size", "program": "VASP 6.6.1, with our DFT code for the band gap and the permittivities, and pydefect 0.10.1 for the correction", "known_error": "Hydrogen's levels were 0.09 eV from measured ones on average in eight semiconductors."}, "notes": ["Charges from +1 to −1 were calculated, in a supercell of 48 atoms whose images lie 10.2 Å apart. There, at one mean-value k-point, away from Γ, VASP relaxed eleven defect structures with PBEsol, and then, with r²SCAN+rVV10, the best at each charge that the defect held. A relaxation stops, often at its first step in the second functional, once it is predicted to gain under 4 meV more in the first or 8 meV in the second, and that gain is counted. One that runs out of steps may have up to 50 meV left. The size correction (after Kumagai and Oba) uses a static permittivity of 9.2 to 9.8 by axis.", "Only its likeliest places were calculated, so a lower one may have been missed. Only the nearest neighbours are listed, so longer bonds may be left out.", "A shallow level's depth isn't the hybrid's own, since the model takes its mass and permittivity from the study in r²SCAN.", "The remaining notes are on the crystal's structure and ground state.", "The gap in r²SCAN+rVV10 is typically 20 to 30% too narrow, by our tests."], "structure": {"cell": {"a": 8.544, "b": 7.399, "c": 6.966}, "sites": [["Cd", "2a", 0, 0.1551, 0], ["Cd", "2a", 0, 0.83, 0.4846], ["Cd", "4b", 0.2437, 0.6707, 0.0009], ["Se", "2a", 0, 0.1633, 0.6203], ["Se", "4b", 0.2491, 0.3324, 0.1211], ["S", "2a", 0, 0.8316, 0.1202]], "relaxed_in": "r²SCAN+rVV10", "starting_structure": "a calculated one from the Alexandria database"}, "values": {"host_band_gap_eV": 1.72, "stable_charges": [1, 0], "transition_levels": [{"charges": "+1/0", "above_valence_band_eV": 1.7, "below_conduction_band_eV": 0.02, "kind": "shallow donor"}]}, "ground_state": {"method": "r²SCAN+rVV10", "program": "our DFT code", "energy_above_hull_meV_per_atom": 2, "magnetic_order": "none"}, "notes_on_the_results": {"notes": ["VASP then ran HSE06 on three of the defect's structures and on the perfect cell, with the atoms held. Those are the states that were stable in r²SCAN or might become so, and the hybrid hasn't tested any other charge. The valence-band top is the perfect cell's highest level, moved by r²SCAN's step from its k-point to the true top, and the gap of 1.7 eV is HSE06's by our DFT code.", "As the Fermi level rises through the gap, the defect's charge goes from +1 to 0. (+1/0) is shallow: no deeper state of its electron was found, and a hydrogen-like model with a calculated band mass of 0.12 free-electron masses binds it by roughly 0.019 eV. No negative state was found to be stable in the gap (though the crossing (+1/−1) lies only 0.14 eV inside the conduction band).", "Counting from the valence-band top, the study from r²SCAN+rVV10's energies, in the same gap, has (+1/−1) at 1.66 eV.", "At a charge of +1, it has 1 S at 1.35 Å, and one Cd atom has moved 0.9 Å away from it."]}, "run_times": {"this_property": ["Our DFT code, r²SCAN single point, 2 runs (16 atoms): 14 s (24 k-points) and 53 s (96 k-points) on 4 vCPUs (AMD EPYC).", "Our DFT code, r²SCAN single point with band energies (16 atoms, 24 k-points, bands at 54 k-points): 22 s on 16 vCPUs (AMD EPYC).", "Our DFT code, r²SCAN single point with band energies, 2 runs (16 atoms, bands at 4 k-points): 22 s (24 k-points) and 43 s (54 k-points) on 4 vCPUs (AMD EPYC).", "Our DFT code, HSE06 single point (16 atoms, 36 k-points): 3.8 min on 16 vCPUs (AMD EPYC).", "Our DFT code, r²SCAN DFPT Γ-point phonons, permittivity and Born charges with their ground state (16 atoms, 54 k-points, 250-point k-mesh for the density and further k-points of its own for the field's response): 6.5 min on 16 vCPUs (AMD EPYC).", "pydefect, finite-size charge corrections, 16 runs: 2 to 3 s each on 4 vCPUs (AMD EPYC), summing to 34 s.", "Its runs, timed or not, include those on the perfect crystal, and the semilocal search for the defect's structures."]}}